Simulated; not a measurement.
{"formula": "Sr2CoFeO6", "space_group": "I4/mmm", "property": "Bader charges", "method": {"name": "r²SCAN+U (U = 2.3 eV on Co and 2.5 eV on Fe), with Bader's analysis of the density", "program": "our DFT code", "known_error": "In our tests on over 100 crystals, our DFT code's and VASP's mean charges of an element differed by 0.01 e in the median, and by about 0.3 e at most, in perchlorates, where our DFT code's match a calculation with all the electrons."}, "notes": ["Sites are numbered by element in the order of the structure's list, and are given only where an element's atoms differ by 0.05 e or more.", "A Bader charge is not an oxidation state: in a salt it's usually smaller, and in an alloy it also counts how the atoms share the space.", "Our own script averages the atoms' charges, and gives any maximum of the density on a bond between two like atoms of a non-metal or metalloid to those atoms.", "Electrons between the atoms, as in an electride, count as an atom's unless the density has a maximum there.", "The remaining notes are on the crystal's structure and ground state.", "r²SCAN+U can choose the wrong magnetic order, or give one to a crystal that really has none.", "With a U, an order of the d orbitals can distort a crystal far more than it really does."], "caution": "The crystal's structure or ground state is in some doubt; see the notes after the results.", "values": {"mean_charges_e": {"Sr": 1.64, "Co": 1.75, "Fe": 1.96, "O": -1.16}, "charges_of_unlike_sites_e": {"O1": -1.12, "O2": -1.18}, "mean_basin_volumes_Å3": {"Sr": 15.1, "Co": 7.0, "Fe": 6.6, "O": 11.7}}, "structure": {"cell": {"a": 5.492, "c": 7.559}, "sites": [["Sr", "4d", 0, 0.5, 0.25], ["Co", "2a", 0, 0, 0], ["Fe", "2b", 0, 0, 0.5], ["O", "4e", 0, 0, 0.2368], ["O", "8h", 0.2592, 0.2592, 0]], "relaxed_in": "r²SCAN+U (U = 2.3 eV on Co and 2.5 eV on Fe)", "starting_structure": "a calculated one from the Materials Project"}, "ground_state": {"method": "r²SCAN+U", "program": "our DFT code", "energy_above_hull_meV_per_atom": 32, "magnetic_order": "ferromagnetic"}, "notes_on_the_results": {"notes": ["The remaining notes are on the crystal's structure and ground state.", "The crystal's relaxation began in space group Cm with 20 atoms in the primitive cell, and ended within 0.03 Å of the higher symmetry of space group I4/mmm.", "The crystal comes out as a metal with its U, which suits insulators: a U favours moments, and an order of charges or orbitals that would open a gap can be missed."]}, "run_times": {"this_property": ["Our DFT code, r²SCAN+U single point with Bader charges (80 atoms, 128 k-points, spin-polarised): 17 min on 32 vCPUs (Intel Xeon)."]}}